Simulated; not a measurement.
{"formula": "AlRuO4", "space_group": "P2_1/c", "property": "lattice thermal conductivity", "of": {"temperature_K": 300}, "method": {"name": "the phonons' Boltzmann equation with three-phonon, four-phonon and isotope scattering but none by spins, and wave-like tunnelling between branches, on forces from r²SCAN", "program": "The DFT code, phono3py 4.13 and FourPhonon 1.3, with our own scripts for the force constants", "known_error": "In our test of r²SCAN near 300 K on 44 crystals that are bonded in three dimensions, it lay typically 13% above single crystals' measured values and 50% above polycrystals', and one in ten was off by a factor of 2. None of those was a metal or a magnet, or held hydrogen."}, "notes": ["The crystal is taken as perfectly ordered, and any mixing of its elements on one kind of site, as in a solid solution, would usually lower the conductivity, and greatly if their masses differ widely.", "The conductivity is a mean over directions, for the perfect lattice as it is at 0 K, whether or not that survives to this temperature.", "The force constants were fitted to the forces in 58 randomly displaced supercells, with Born charges found by perturbation theory with PBEsol+U, on the crystal as relaxed in that, with a U of 3.5 eV on Ru.", "The forces are those of the antiferromagnetic state that was calculated, at 0 K. Heat that the spins carry is left out, and so is their scattering of phonons. That scattering would lower the lattice's part, above all where the spins are disordered. In our test at 300 K, MnF₂, MnO and MnTe, and NiO and Fe₂O₃ with a U, came out at 0.7 to 1.4 times their measured conductivities, but Cr₂O₃ at 3.4 times.", "The strongest bonds set the cubic forces' share, which says little of a loosely held atom.", "The carriers' medians are weighted by the heat that each mode carries, and that of the free path needn't be the product of the other two. These medians follow whichever modes still carry the heat, so more scattering can raise them.", "Branches are counted from the lowest at each wavevector.", "The phonons' mesh has 729 wavevectors, and a listed mode's share of the heat is that of all its equivalent wavevectors together. The modes nearest Γ also stand for the longer waves that the mesh misses, so their shares, and those of the lowest frequencies, depend on the mesh.", "Tunnelling between branches is in the conductivity, and is left out of the shares of the heat and of the medians.", "The grains' walls are taken to scatter every phonon. The values by axis within one grain have the bulk crystal's tunnelling.", "An element's sites are numbered in the order in which the structure lists them.", "The heat capacity and the diffusivity too are the vibrations' alone.", "Wavevectors q are in the reciprocal axes of the conventional cell.", "The remaining notes are on the crystal's structure and ground state.", "r²SCAN can choose the wrong magnetic order, or give one to a crystal that really has none."], "caution": "The crystal's structure or ground state is in some doubt; see the notes after the results.", "structure": {"cell": {"a": 5.343, "b": 4.494, "c": 5.358, "beta": 114.04}, "sites": [["Al", "2a", 0, 0, 0], ["Ru", "2d", 0.5, 0, 0.5], ["O", "4e", 0.1496, 0.1974, 0.3457], ["O", "4e", 0.3424, 0.692, 0.6477]], "relaxed_in": "r²SCAN", "starting_structure": "a calculated one from the Alexandria database"}, "values": {"conductivity_W_per_m_K": 26, "conductivity_by_axis_W_per_m_K": {"a": 24, "b": 23, "c": 29}, "principal_conductivities_W_per_m_K": [23, 24, 32], "isotopically_pure_conductivity_W_per_m_K": 27, "conductivity_in_100_nm_grains_W_per_m_K": 15, "conductivity_by_axis_within_one_100_nm_grain_W_per_m_K": {"a": 13, "b": 13, "c": 16}, "frequency_below_which_heat_is_carried_in_100_nm_grains_cm-1": {"50%": 144, "90%": 335}, "percent_of_heat_by_the_lowest_three_branches_in_100_nm_grains": 66, "lattice_thermal_diffusivity_mm2_per_s": 9.0, "isochoric_heat_capacity_MJ_per_m3_K": 2.93, "heat_carriers": {"median_free_path_nm": 66, "median_speed_km_per_s": 4.5, "median_lifetime_ps": 14, "percent_of_heat_capacity_that_carries_half_the_heat": 1.3}, "frequency_below_which_heat_is_carried_cm-1": {"50%": 108, "90%": 264}, "percent_of_heat_by_frequency_cm-1": {"0 to 50": 15, "50 to 100": 32, "100 to 150": 25, "150 to 200": 12, "200 to 250": 6, "250 to 300": 4, "300 to 350": 2, "over 350": 5}, "percent_of_heat_by_branch": {"1": 39, "2": 19, "3": 22, "4": 3, "5": 3, "6": 2, "7 to 36": 13}, "modes_that_carry_the_most_heat": [{"branch": 3, "at": "q = (1/9, 0, 0)", "equivalent_wavevectors": 2, "frequency_cm-1": 69, "speed_km_per_s": 9.1, "lifetime_ps": 67, "percent_of_heat": 3.5}, {"branch": 3, "at": "q = (0, 0, 1/9)", "equivalent_wavevectors": 2, "frequency_cm-1": 69, "speed_km_per_s": 9.0, "lifetime_ps": 49, "percent_of_heat": 2.5}, {"branch": 1, "at": "q = (0, 0, 1/9)", "equivalent_wavevectors": 2, "frequency_cm-1": 36, "speed_km_per_s": 4.8, "lifetime_ps": 150, "percent_of_heat": 2.2}, {"branch": 1, "at": "q = (0, 1/9, 0)", "equivalent_wavevectors": 2, "frequency_cm-1": 41, "speed_km_per_s": 4.9, "lifetime_ps": 120, "percent_of_heat": 2.2}, {"branch": 1, "at": "q = (1/9, 1/9, −1/9)", "equivalent_wavevectors": 4, "frequency_cm-1": 35, "speed_km_per_s": 3.1, "lifetime_ps": 190, "percent_of_heat": 2.1}, {"branch": 1, "at": "q = (1/9, 1/9, 0)", "equivalent_wavevectors": 4, "frequency_cm-1": 48, "speed_km_per_s": 4.9, "lifetime_ps": 67, "percent_of_heat": 1.9}, {"branch": 1, "at": "q = (1/9, 0, −1/9)", "equivalent_wavevectors": 2, "frequency_cm-1": 41, "speed_km_per_s": 5.0, "lifetime_ps": 110, "percent_of_heat": 1.7}, {"branch": 2, "at": "q = (1/9, 1/9, −1/9)", "equivalent_wavevectors": 4, "frequency_cm-1": 58, "speed_km_per_s": 4.8, "lifetime_ps": 56, "percent_of_heat": 1.5}], "heat_capacity_weighted_anharmonic_linewidth_percent_of_frequency": 0.92, "cubic_forces_at_classical_thermal_displacements_percent_of_harmonic": 13, "four_phonon_percent_of_heat_carrying_phonons_scattering": 3, "tunnelling_percent_of_conductivity": 1}, "ground_state": {"method": "r²SCAN", "program": "dft", "energy_above_hull_meV_per_atom": 7, "magnetic_order": "antiferromagnetic"}, "notes_on_the_results": {"notes": ["The direction of the lowest principal value lies along b.", "The conductivity would be 3% higher without four-phonon scattering, and unchanged in the relaxation-time approximation.", "Our own correction for the longest sound waves, which phono3py's mesh samples poorly, gives 13% of the conductivity.", "By the fitted force constants, the lowest optical mode at Γ is 158 cm⁻¹, with 100% of its kinetic energy on O (57% on O2 and 43% on O1); and the lowest mode of the waves that double the cell, at q = (1/2, 0, 0), is 116 cm⁻¹, moving the atoms mostly along c, with 82% of its kinetic energy on Ru and 18% on O (15% on O2).", "A separate calculation of its harmonic spectrum, by frozen waves, found no imaginary mode at its own wavevectors.", "The remaining notes are on the crystal's structure and ground state.", "The crystal lies 7 meV per atom above another structure of this formula, one from our own calculations in space group I4_1md.", "Without a U, the gap in r²SCAN of a compound with moments on an open d shell can be several times too narrow.", "The ground state leaves out spin–orbit coupling, which is strong on Ru, and can change or remove the moments, and with them the order and any gap."]}, "run_times": {"this_property": ["Drawing of randomly displaced supercells: 2 s on 4 vCPUs (AMD EPYC).", "r²SCAN single point, 62 runs (spin-polarised): from 23 s (72 atoms, 12 k-points) to 2.0 min (120 atoms, 12 k-points) on 16 vCPUs (AMD EPYC), summing to 49 min.", "PBEsol+U single point (24 atoms, 50 k-points, spin-polarised): 12 s on 4 vCPUs (AMD EPYC).", "PBEsol+U single point, 2 runs (24 atoms, spin-polarised): 14 s (192 k-points) and 14 s (180 k-points) on 16 vCPUs (AMD EPYC).", "PBEsol+U relaxation (24 atoms, 105 k-points, spin-polarised, 5 steps): 13 s on 16 vCPUs (AMD EPYC).", "PBEsol+U single point with band energies, 2 runs (24 atoms, 180 k-points, spin-polarised): 17 s (bands at 44 k-points) and 21 s (bands at 181 k-points) on 16 vCPUs (AMD EPYC).", "PBEsol+U DFPT permittivity and Born charges with their ground state (24 atoms, 180 k-points, 720-point k-mesh for the field's response in a reduced basis, spin-polarised): 8.2 min on 32 vCPUs (AMD EPYC).", "phono3py and FourPhonon, phonon Boltzmann transport with three-phonon scattering and randomly sampled four-phonon processes, after a fit of force constants to given forces (12 atoms, 729 three-phonon q-points): 5.8 min on 16 vCPUs (Intel Xeon).", "Together these used 19 vCPU-hours."]}}